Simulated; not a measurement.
{"formula": "PtAuSn4", "space_group": "P4/mmm", "property": "Mössbauer parameters", "of": {"nucleus": "119Sn"}, "method": {"name": "r²SCAN", "program": "dft", "known_error": "In our tests its isomer shifts missed 27 measured ones by 0.12 mm/s on average, and its splittings were typically a quarter off, and too large for tin(II)."}, "notes": ["The parameters are for atoms at rest. Velocities are for the γ ray of 23.87 keV. The splitting has the sign of eQVzz, for the excited level's tabulated quadrupole moment Q of −132 mb (Stone, IAEA, INDC(NDS)-0833, 2021).", "The isomer shift is against CaSnO₃ or SnO₂, from the density at the nucleus by a straight line that is fitted to the measured shifts of 27 sites. How well it ranks similar crystals hasn't been tested.", "Spin–orbit coupling is left out, which can move the gradients at and beside Pt, Au and Sn. In our tests it moved some heavy elements' by next to nothing, and Bi's in Bi₂Se₃ by over half.", "Where the asymmetry is near 1, the signs and Vzz's axis say little.", "The remaining notes are on the crystal's structure and ground state.", "r²SCAN puts grey tin, the reference for Sn, about 0.1 eV per atom too far below white tin, the metal (against the real difference in Mehl et al., arXiv:2010.07168). So a metal's formation energy can be about 0.1 eV too high for each Sn atom, as our fit to measured intermetallics also finds, with a wide scatter. That changes its energy above the hull only where elemental Sn is a competing phase."], "structure": {"cell": {"a": 4.651, "c": 6.663}, "sites": [["Pt", "1a", 0, 0, 0], ["Au", "1d", 0.5, 0.5, 0.5], ["Sn", "4i", 0, 0.5, 0.2416]], "relaxed_in": "r²SCAN", "starting_structure": "a calculated one from the Alexandria database"}, "values": {"sites": {"Sn": {"isomer_shift_mm_per_s": 2.39, "quadrupole_splitting_mm_per_s": -0.45, "Vzz_1e21_V_per_m2": 4.91, "asymmetry": 0.82, "Vzz_axis": "at right angles to c"}}}, "ground_state": {"method": "r²SCAN", "program": "dft", "energy_above_hull_meV_per_atom": 42, "magnetic_order": "none"}, "notes_on_the_results": {"notes": ["By Löwdin's projections, Sn's valence shell holds 1.59 s and 2.51 p electrons, of which the p orbital along the axis of Vzz holds 0.82 electrons, and the two across it 0.84 each on average. These counts move charge from anions to cations, so they compare only between sites with like neighbours, and to about 0.03 electron. In our tests an imbalance of under 0.2 electron followed the gradient poorly. In a few test crystals an s electron was worth about +3.6 mm/s of shift, and a p electron −0.4."]}, "run_times": {"this_property": ["r²SCAN single point with electric field gradients (6 atoms, 2,704 k-points): 10 s on 16 vCPUs (AMD EPYC).", "r²SCAN single point with electric field gradients (6 atoms, 1,280 k-points): 18 s on 4 vCPUs (AMD EPYC).", "r²SCAN single point (6 atoms, 640 k-points): 18 s on 4 vCPUs (AMD EPYC).", "Together these used 5.1 vCPU-minutes."]}}